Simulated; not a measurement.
{"formula": "Ti5Ge3", "space_group": "P6_3/mcm", "property": "relaxed structure and formation energy", "method": {"name": "r²SCAN", "program": "dft", "known_error": "On alloys and other crystals with few anions or none in our tests, it missed measured formation enthalpies by 0.05 eV per atom and volumes by 1.5% on average."}, "notes": ["A learned potential took the relaxation's first steps, and DFT finished it. No distortion of lower symmetry was looked for, except any that an order of spins or orbitals brings, so the crystal may be unstable against one.", "The hull is built from a list of measured and predicted phases of these elements, in the same method. Most of those were relaxed by a learned potential and then loosely by DFT, which in a few left the potential's cell as it was.", "In our tests the cohesive energies of 22 transition metals missed by 0.4 eV per atom on average, and a compound carries its elements' errors in proportion.", "The states at the Fermi level are averaged over about 0.1 eV.", "A label such as Ti1 counts that element's sites, in the structure's order.", "The formation energy is relative to ω-Ti (lower in r²SCAN than its usual form) and diamond Ge.", "Our list of phases has no other structure of this formula, so none was compared."], "structure": {"cell": {"a": 7.549, "c": 5.194}, "sites": [["Ti", "4d", "1/3", "2/3", 0], ["Ti", "6g", 0.251, 0, 0.25], ["Ge", "6g", 0.6108, 0, 0.25]], "relaxed_in": "r²SCAN", "before_relaxation": {"source": "a measured one from the Crystallography Open Database", "space_group": "P6_3/mcm", "cell": {"a": 7.537, "c": 5.223}, "sites": [["Ti", "4d", "1/3", "2/3", 0], ["Ti", "6g", 0.23, 0, 0.25], ["Ge", "6g", 0.6, 0, 0.25]]}}, "values": {"formation_energy_eV_per_atom": -0.75, "energy_above_hull_meV_per_atom": 0, "cohesive_energy_eV_per_atom": 5.13, "band_gap_eV": 0.0, "states_at_fermi_level_per_eV_per_atom": 0.55, "unenhanced_sommerfeld_coefficient_mJ_per_K2_per_mol_of_atoms": 1.3, "density_g_per_cm3": 5.92, "volume_Å3_per_atom": 16.02, "magnetic_order": "none", "dimensions_of_bonding": 3, "is_polar": false, "nearest_neighbours_Å": {"Ti–Ge": 2.58, "Ti–Ti": 2.6}, "neighbours": {"Ti1": "8 Ti (2 at 2.60 and 6 at 3.16 Å) and 6 Ge at 2.67 Å", "Ti2": "5 Ge (2 at 2.58, 1 at 2.72 and 2 at 2.80 Å) and 10 Ti (4 at 3.16, 4 at 3.21 and 2 at 3.28 Å)", "Ge": "9 Ti at 2.58 to 2.80 Å and 2 Ge at 3.09 Å"}, "lowest_mixture_of_other_formulas": [{"formula": "Ti10Ge7", "space_group": "P-31m", "share_of_atoms": 0.531, "formation_energy_eV_per_atom": -0.738, "structure_is_by_analogy": true}, {"formula": "Ti2Ge", "space_group": "P-62m", "share_of_atoms": 0.469, "formation_energy_eV_per_atom": -0.67, "structure_is_from": "Alexandria"}], "energy_above_that_mixture_meV_per_atom": -43}, "measured": ["Measured at an unlisted temperature: a = 7.537 Å and c = 5.223 Å (Journal of Metals 3, 772, 1951; COD 1539020). The relaxed volume is 0.2% smaller. In the measured cell, the relaxed fractional coordinates put every atom within 0.16 Å of its measured place.", "The measured enthalpy of formation is −0.723 ± 0.052 eV per atom, by the third law with an estimated entropy, at 298 K, by Knudsen effusion mass spectrometry, taken here to be of the form with space group P6_3/mcm (Zarembo et al., Journal of Alloys and Compounds, 2000).", "The measured melting point is 2253 K, by differential thermal analysis (Rudometkina et al., Journal of the Less-Common Metals, 1989).", "A measured enthalpy of formation is usually for about 298 K, and from the elements in their standard states. It includes zero-point motion and the heat that the compound and its elements take up from 0 K, which a calculated formation energy leaves out.", "Measured: band gap 0 eV (metallic, no gap).", "Measured: formation enthalpy -558 kJ/mol (give or take 0.052, by the third law with an estimated entropy, at 298 K, by Knudsen effusion mass spectrometry).", "Measured: formation enthalpy -558.4 kJ/mol (powder, 298 K, Knudsen effusion mass spectrometry).", "Measured: formation enthalpy -558.4 kJ/mol, or -0.7234 eV/atom (powder, 298 K, Knudsen effusion mass spectrometry).", "Measured: volume 16.06 Å³/atom (diffraction)."], "notes_on_the_results": {"notes": ["The relaxed crystal is itself among the listed phases, one from the Materials Project, and the Materials Project or the COD lists a sample in its space group.", "No lower state came from starting with parallel or opposed spins."]}, "run_times": {"relaxation_and_ground_state": ["r²SCAN single point, 10 runs (16 atoms): from 9 s (175 k-points, light settings) to 1.8 min (175 k-points, spin-polarised, light settings) on 4 vCPUs (AMD EPYC), summing to 7.0 min.", "r²SCAN single point, 3 runs (spin-polarised, light settings): from 17 s (16 atoms, 175 k-points) to 2.5 min (32 atoms, 126 k-points) on 16 vCPUs, summing to 4.0 min.", "r²SCAN relaxation (16 atoms, 175 k-points, 5 steps): 21 s on 16 vCPUs (AMD EPYC).", "r²SCAN single point with band energies (16 atoms, 216 k-points, bands at 104 k-points): 24 s on 16 vCPUs (Intel Xeon).", "Together these used 1.7 vCPU-hours."]}}